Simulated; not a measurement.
{"formula": "La2FePtN", "space_group": "P4/mmm", "property": "orbital make-up of the electronic states", "method": {"name": "r²SCAN, with Löwdin's projections of the states", "program": "our DFT code", "known_error": "In our tests on 61 crystals, our DFT code and VASP agreed within 0.05 eV on a centre and 1 point on a share nine times in ten, but another choice of orbitals often changes a share by 10 to 60% of itself, and typically moves a centre by 0.1 eV, or by 0.3 for an early metal's d and 0.7 for a metal's p."}, "notes": ["Our DFT code projects the states on free atoms' orbitals, made orthogonal by Löwdin's method, and our own script averages over energy, so counts and shares are approximate.", "A shell's centre is the mean energy of the middle 80% of its filled states, over all its element's atoms, and its marks are the means around their 10% and 90% points. Its count includes its share of the bonds, so a formally empty shell has one too.", "What a shell has below the lowest energy that is counted, as in the 2s bands of N, O and F, is left out, so its count can be short.", "Energies are from the Fermi level, and states are counted down to −12 eV. A shell may have gaps between its marks, so its centre is a mean and needn't be a level. Weight in a distant band can pull a mark far out, and the centre too.", "Densities of states are of both spins, and are converged to about 5%, except beside narrow peaks and in dips. Those at the Fermi level are averaged over about 0.1 eV, so beside a steep edge they take in its tail.", "The rest of the states lies in shells that aren't named, such as most elements' outer s, or in no orbital, as between the atoms. Most metals' empty p shells aren't projected on, so their neighbours' counts and shares take in part of that weight.", "The d shell of La is wide enough to take in part of the neighbours' states, so its weight in the filled states and at the Fermi level can be too high.", "The f shell of La is empty in the free atom, so its count is mixed in from other states, and its weight in the filled states and at the Fermi level depends much on the projection.", "These states are calculated without spin–orbit coupling, which would split Pt 5d.", "The remaining notes are on the crystal's structure and ground state.", "r²SCAN can give a metal moments that are too large, or that the real one lacks, and can choose the wrong order.", "r²SCAN puts the magnetic metals Cr, Fe and Co too low in energy beside many of their compounds, so this crystal's energy above the hull may be too high."], "values": {"filled_shells": {"La 5d": {"electrons_per_atom": 2.0, "centre_eV": -2.78, "lower_mark_eV": -4.9, "upper_mark_eV": -0.5}, "La 4f": {"electrons_per_atom": 0.2, "centre_eV": -2.51, "lower_mark_eV": -4.5, "upper_mark_eV": -0.4}, "Fe 3d": {"electrons_per_atom": 6.5, "centre_eV": -2.89, "lower_mark_eV": -5.3, "upper_mark_eV": -1.1}, "Pt 5d": {"electrons_per_atom": 9.0, "centre_eV": -3.25, "lower_mark_eV": -3.9, "upper_mark_eV": -2.4}, "N 2p": {"electrons_per_atom": 4.1, "centre_eV": -4.46, "lower_mark_eV": -6.4, "upper_mark_eV": -2.3}}, "states_at_the_fermi_level_per_eV_per_atom": 0.54, "mean_states_per_eV_per_atom_in_ranges_from_the_fermi_level": {"−1.5 to 0 eV": 0.41, "−0.3 to 0 eV": 0.41, "0 to 0.3 eV": 0.74, "0 to 1.5 eV": 0.95}, "shares_at_the_fermi_level_percent": {"La 5d": 45, "Fe 3d": 22, "Pt 5d": 9, "La 4f": 6, "N 2p": 2, "the rest": 16}, "states_at_the_fermi_level_per_eV_per_atom_of_its_element": {"La 5d": 0.61, "La 4f": 0.075, "Fe 3d": 0.6, "Pt 5d": 0.25, "N 2p": 0.043}}, "structure": {"cell": {"a": 5.24, "c": 3.68}, "sites": [["La", "2e", 0, 0.5, 0.5], ["Fe", "1a", 0, 0, 0], ["Pt", "1c", 0.5, 0.5, 0], ["N", "1b", 0, 0, 0.5]], "relaxed_in": "r²SCAN", "starting_structure": "a calculated one from the Alexandria database"}, "ground_state": {"method": "r²SCAN", "program": "our DFT code", "energy_above_hull_meV_per_atom": 127, "magnetic_order": "antiferromagnetic"}, "notes_on_the_results": {"notes": ["Within 1.5 eV of the Fermi level the density of states, per eV and atom and averaged over about 0.1 eV, is highest (1.70) at +1.30 eV. Within 1.5 eV of the Fermi level it is lowest (0.26) at −0.40 eV."]}, "run_times": {"this_property": ["Our DFT code, r²SCAN single point with density of states (10 atoms, 245 k-points, 1,521-point k-mesh for the density of states, spin-polarised): 13 s on 16 vCPUs (AMD EPYC)."]}}